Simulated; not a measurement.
{"formula": "Sc", "space_group": "P6_3/mmc", "property": "sound speeds, the Debye temperature, and rough estimates of the thermal conductivity", "method": {"name": "Christoffel's equation for sound, starting from the crystal as relaxed in r²SCAN", "program": "dft", "run_in": "r²SCAN", "by_quantity": ["Debye temperature, longitudinal speed of sound, transverse speed of sound: r²SCAN, from the elastic constants"], "in_general": "The elastic constants, from strained cells in the ground state's own method, give the speeds and the Debye temperature. Cahill's model gives the conductivity of a glass, and Slack's formula a rough one for the crystal, with no scattering calculated and the anharmonicity guessed from Poisson's ratio. In our test on 51 measured crystals, with r²SCAN's elastic constants, Slack's was typically off by a factor of 2.6, either way. The ground state's own program gives the stresses. Our own scripts fit the elastic constants to them, and apply the published formulas."}, "values": {"longitudinal_sound_speed_of_a_polycrystal_in_km/s": 5.97, "shear_sound_speed_of_a_polycrystal_in_km/s": 3.52, "Debye_mean_of_the_sound_speeds_in_km/s": 3.89, "highest_sound_speed_in_any_direction_in_km/s": 6.43, "lowest_sound_speed_in_any_direction_in_km/s": 3.31, "acoustic_impedance_of_a_polycrystal_in_MRayl": 17.9, "Debye_temperature_from_the_elastic_constants_in_K": 397, "least_lattice_thermal_conductivity_at_300_K_by_Cahill's_model_in_W/(m_K)": 0.76, "lattice_thermal_conductivity_at_300_K_by_Slack's_formula_in_W/(m_K)": null}, "structure": {"cell": {"a": 3.287, "c": 5.333}, "sites": [["Sc", "2c", "1/3", "2/3", 0.25]], "relaxed_in": "r²SCAN", "starting_structure": "a measured one from the Crystallography Open Database"}, "notes_on_the_results": {"notes": ["Sound, from the elastic constants by the DFT code's r²SCAN: in a polycrystal 5.97 km/s lengthwise and 3.52 in shear, from a bulk modulus of 57.1 GPa, a shear modulus of 37.2 GPa and a density of 2.99 g/cm³. Its acoustic impedance is 17.9 MRayl.", "The three waves' speeds in km/s are 6.04, 3.44 and 3.31 along a; 6.43, 3.44 and 3.44 along c. Over all directions they range from 3.31 to 6.43.", "Debye temperature: 397 K, from a mean speed of 3.89 km/s, which is over the single crystal's directions and weights the slowest waves most.", "Cahill's model gives 0.76 W/(m K) at 300 K for the conductivity that its lattice would have as a glass, which is roughly the least that it could have.", "In r²SCAN it is a metal, whose electrons carry and scatter heat, so Slack's estimate is left out."]}, "run_times": {"this_calculation": ["r²SCAN relaxation in a fixed cell for the elastic constants, 5 runs (2 atoms, 10,000 k-points, spin-polarised): from 10 s (1 step) to 2.0 min (4 steps) on 16 vCPUs, summing to 4.0 min."]}}